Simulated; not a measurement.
{"formula": "Cs2U2O7", "space_group": "C2/m", "property": "surface energy and band edges", "of": {"face": "(0 0 1)", "termination": "Cs, with O at 0.97 Å beneath it as cut"}, "method": {"name": "r²SCAN on a slab, with HSE06 for the band edges that are marked so", "program": "dft", "known_error": "In our tests on ten faces, ionisation energies were on average 0.4 eV off in HSE06 and 0.8 in r²SCAN, and up to 1.1 and 1.7 too low (MgO), and seven faces' affinities 0.3 and 0.4 eV off on average, and up to 0.9 and 1.2; the surface energy is untested."}, "notes": ["The cut breaks 19.0 Cs–O (2.95 to 3.25 Å) bonds per nm², for the two new faces together.", "The slab is bare and stoichiometric. A learned potential (PET-OMat) chose its cut and starting positions, from which r²SCAN relaxed it, with its middle held. A reconstruction may have been missed.", "The remaining notes are on the crystal's structure and ground state.", "Where empty 5f levels set the gap, that in r²SCAN can be far narrower than a hybrid functional's, and we haven't tested it against measurement.", "With spin–orbit coupling a gap in r²SCAN is usually too narrow, so it needn't be nearer the real one than the gap without."], "structure": {"cell": {"a": 14.574, "b": 4.338, "c": 7.552, "beta": 113.6}, "sites": [["Cs", "4i", 0.3977, 0, 0.5846], ["U", "4i", 0.1473, 0, 0.9917], ["O", "2a", 0, 0, 0], ["O", "4i", 0.089, 0, 0.7241], ["O", "4i", 0.1997, 0, 0.2591], ["O", "4i", 0.3094, 0, 0.0044]], "relaxed_in": "r²SCAN", "starting_structure": "a calculated one from the Materials Project", "slab": {"atoms": 33, "thickness_A": 20.8, "surface_cell": {"a": 4.34, "b": 7.6, "gamma": 73.4}}}, "values": {"surface_energy_J_per_m2": 0.29, "ionisation_energy_eV": 4.11, "electron_affinity_eV": 2.18, "ionisation_energy_hse06_eV": 4.98, "electron_affinity_hse06_eV": 1.46, "gap_at_face_eV": 1.93, "tensile_surface_stress_averaged_over_directions_N_per_m": -0.1, "outer_atoms_move_out_from_slab_middle_A": {"Cs": -0.29}}, "ground_state": {"method": "r²SCAN", "program": "dft", "energy_above_hull_meV_per_atom": 7, "magnetic_order": "none"}, "notes_on_the_results": {"notes": ["The band edges in HSE06 rest on its gap for the crystal, of 3.52 eV. Spin–orbit coupling, which is left out, may narrow this gap, as it does those of UO₃'s forms by 0.4 to 1.0 eV (Wei et al., 2025). Without it, HSE06's gaps for four of those are 0.3 to 1.3 eV wider than the measured ones. A uranyl group also absorbs light from about 2.5 eV (Skrodzki et al., 2018, Sci. Rep. 8, 11629), by an excitation within the group, which a band gap leaves out.", "The values leave out spin–orbit coupling, which takes the crystal's gap from 1.93 to 1.40 eV, and can move both band edges.", "The remaining notes are on the crystal's structure and ground state.", "The crystal lies 7 meV per atom above another structure of this formula, one built by analogy with a form of Ba₂U₂O₇, in space group Imma."]}, "run_times": {"this_property": ["The learned potential PET-OMat, first guess at the structure, which DFT may not use (11 atoms): 8 s on 4 vCPUs (AMD EPYC).", "The learned potential PET-OMat, screening and relaxations of candidate slabs, 3 runs (at most 128 atoms): from 59 s (1 face) to 6.8 min (15 faces) on 16 vCPUs, summing to 9.3 min.", "r²SCAN relaxation in a fixed cell, 6 runs (cell with vacuum): from 16 s (22 atoms, 8 k-points, 5 steps) to 93 s (88 atoms, 6 k-points, 6 steps) on 16 vCPUs (AMD EPYC), summing to 3.5 min.", "r²SCAN single point, 8 runs: from 10 s (11 atoms, 72 k-points) to 43 s (55 atoms, 2 k-points, cell with vacuum) on 4 vCPUs (AMD EPYC), summing to 3.4 min.", "r²SCAN single point, 4 runs (cell with vacuum): from 21 s (33 atoms, 15 k-points) to 61 s (88 atoms, 6 k-points) on 16 vCPUs (AMD EPYC), summing to 2.2 min.", "r²SCAN single point with band energies, 3 runs (cell with vacuum): from 34 s (33 atoms, 15 k-points, bands at 32 k-points) to 95 s (88 atoms, 6 k-points, bands at 17 k-points) on 16 vCPUs (AMD EPYC), summing to 2.8 min.", "r²SCAN single point with band energies, 2 runs (11 atoms, bands at 1 k-point): 10 s (48 k-points) and 10 s (36 k-points) on 4 vCPUs (AMD EPYC).", "HSE06 single point with band energies (11 atoms, 48 k-points, bands at 3 k-points): 2.0 min on 16 vCPUs (AMD EPYC).", "HSE06 single point, 3 runs (cell with vacuum): from 3.7 min (22 atoms, 9 k-points) to 10 min (55 atoms, 2 k-points) on 16 vCPUs (AMD EPYC), summing to 20 min.", "Together these used 11 vCPU-hours.", "These runs were for 3 cuts of its faces together."]}}